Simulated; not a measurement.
{"formula": "RbCuPdF5", "space_group": "Pnma", "property": "electric field gradients and quadrupole couplings", "method": {"name": "r²SCAN+U (U = 3 eV on Cu)", "program": "dft", "known_error": "In our tests on 74 crystals, none a known magnet or with a U, 83 quadrupole couplings lay typically 10% from the measured ones, but small ones can be far off, and in four salts with nearly degenerate d orbitals Fe's Mössbauer splittings were mostly 1.6 to 3 times too large."}, "notes": ["The gradients are for atoms at rest. Vzz is the tensor's principal value of largest size. A coupling is the size of eQVzz/h, for the isotope's tabulated quadrupole moment Q (Stone, IAEA, INDC(NDS)-0833, 2021). A site's number counts its element's sites in the structure's order.", "The gradients are those of the magnetic state, whose order, uneven filling of the orbitals or slight distortion can give a site a gradient or an asymmetry that the structure's symmetry forbids. Where it makes a site's atoms differ, the largest is given. An NQR line leaves out the hyperfine field of that order, which would split it.", "The remaining notes are on the crystal's structure and ground state.", "In our tests on five chlorides and bromides, the gap in r²SCAN with a U was up to 1.5 eV too narrow. We have tested no fluoride, whose gap may be several eV too narrow.", "r²SCAN+U can choose the wrong magnetic order, or give one to a crystal that really has none.", "Where Cu is beyond divalent, the gap and the moments can be false: r²SCAN with a U gave both to LaCuO₃, whose films are paramagnetic metals (Wang et al., arXiv:2504.07369, 2025)."], "caution": "The crystal's structure or ground state is in some doubt; see the notes after the results.", "values": {"sites": {"Rb": {"Vzz_1e21_V_per_m2": -3.95, "asymmetry": 0.13, "isotope": "87Rb", "quadrupole_coupling_size_MHz": 12.8, "highest_NQR_line_MHz": 6.4}, "Cu": {"Vzz_1e21_V_per_m2": -25.8, "asymmetry": 0.11, "Vzz_axis": "at 89° to its shortest bond (to F)", "isotope": "63Cu", "quadrupole_coupling_size_MHz": 137, "highest_NQR_line_MHz": 68.6}, "Pd": {"Vzz_1e21_V_per_m2": null}, "F1": {"Vzz_1e21_V_per_m2": 11.3, "asymmetry": 0.4}, "F2": {"Vzz_1e21_V_per_m2": 15.7, "asymmetry": 0.16}, "F3": {"Vzz_1e21_V_per_m2": 12.0, "asymmetry": 0.73}}}, "structure": {"cell": {"a": 6.243, "b": 7.174, "c": 10.775}, "sites": [["Rb", "4c", 0.027, 0.25, 0.3511], ["Cu", "4a", 0, 0, 0], ["Pd", "4c", 0.1962, 0.25, 0.7], ["F", "4c", 0.0324, 0.25, 0.0641], ["F", "8d", 0.1693, 0.05, 0.8231], ["F", "8d", 0.2195, 0.057, 0.5678]], "relaxed_in": "r²SCAN+U (U = 3 eV on Cu)", "starting_structure": "a calculated one from the Materials Project"}, "ground_state": {"method": "r²SCAN+U", "program": "dft", "energy_above_hull_meV_per_atom": 12, "magnetic_order": "antiferromagnetic"}, "notes_on_the_results": {"notes": ["In 10²¹ V/m², Vzz comes out as −28.9 (asymmetry 0.01) at Pd. That isn't given as a value, since it's what is left of large parts that cancel, on which our codes have disagreed.", "Among the atoms of Cu, Vzz lies along 4 different directions.", "By Löwdin's projections, Cu's d orbitals hold 9.15 electrons, and dxy + dx²−y² − (dxz + dyz)/2 − dz² is −0.77, with z along the axis of Vzz. These counts move charge from anions to cations, so they compare only between sites with like neighbours, and to about 0.03 electron. A positive imbalance makes Vzz more positive, but uneven p orbitals, which aren't counted, often outweigh it.", "The remaining notes are on the crystal's structure and ground state.", "The electrons with a U may settle in several states, and this is the lowest that a search found in this cell."]}, "run_times": {"this_property": ["r²SCAN+U single point with electric field gradients (32 atoms, 90 k-points, spin-polarised): 76 s on 16 vCPUs (AMD EPYC).", "r²SCAN+U single point (32 atoms, 90 k-points, spin-polarised): 90 s on 16 vCPUs (AMD EPYC).", "Together these used 44 vCPU-minutes."]}}